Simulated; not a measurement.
{"formula": "C2H10CdCl4N2", "space_group": "P2_1/c", "property": "phonon spectrum", "method": {"name": "harmonic phonons by finite displacements in r²SCAN+rVV10", "program": "The DFT code for the forces and phonopy 4.13 for the interpolation, with our own scripts for the force constants and sums", "known_error": "In our tests of r²SCAN on insulators without moments, the highest optical frequency at Γ, without any longitudinal shift, was typically 1.3% from the measured one (91 crystals) and the entropy at 298 K 1.2% (62), with nine in ten within about 6 and 4%, but one soft polar mode was 30% too low."}, "notes": ["The force constants are from frozen waves at 8 distinct wavevectors, on a superlattice that is at least 14 Å across.", "The LO–TO splitting is from Born charges and ε∞ found by perturbation theory with r²SCAN.", "The optical frequencies at Γ are without the shift of the longitudinal modes.", "The sums over the modes are given whether or not the crystal survives to each temperature, and leave out anharmonicity and thermal expansion.", "An instability between the calculated wavevectors could be missed, as could a weak one to a uniform strain.", "The Debye temperature is that of a Debye spectrum with the same mean frequency, and can lie far from the usual one, which rests on the sound waves.", "The dispersion's lines are in the reciprocal axes of the conventional cell, and run from Γ up to the wave that doubles the primitive cell. A point with * is interpolated, which is least sure for the lowest branches, and can make a real mode imaginary. At ζ = 0 the longitudinal modes have their shift for that direction. Only the lowest and the highest modes are listed, and … stands for the rest.", "Wavevectors q are in the reciprocal axes of the conventional cell.", "The remaining notes are on the crystal's structure and ground state.", "The gap in r²SCAN+rVV10 is typically 20 to 30% too narrow, by our tests."], "structure": {"cell": {"a": 8.602, "b": 7.313, "c": 7.235, "beta": 92.7}, "sites": [["N", "4e", 0.2823, 0.0192, 0.4725], ["H", "4e", 0.1923, 0.55, 0.0321], ["H", "4e", 0.2698, 0.4933, 0.8302], ["H", "4e", 0.2714, 0.1575, 0.5016], ["H", "4e", 0.4392, 0.6979, 0.0125], ["H", "4e", 0.4401, 0.535, 0.1944], ["Cd", "2a", 0, 0, 0], ["C", "4e", 0.4349, 0.5521, 0.0443], ["Cl", "4e", 0.0397, 0.7029, 0.2041], ["Cl", "4e", 0.2967, 0.0498, 0.0296]], "relaxed_in": "r²SCAN+rVV10", "starting_structure": "a measured one from the Crystallography Open Database"}, "values": {"has_imaginary_modes": false, "highest_frequency_cm-1": 3233, "optical_frequencies_at_gamma_cm-1": [57, 60, 64, 69, 73, 74, 76, 77, 77, 88, 98, 101, 106, 108, 114, 118, 119, 119, 128, 130, 137, 138, 146, 149, 153, 162, 167, 170, 170, 176, 192, 192, 200, 201, 202, 219, 220, 221, 232, 239, 271, 308, 316, 383, 385, 392, 394, 463, 471, 802, 804, 918, 918, 942, 944, 1021, 1023, 1038, 1039, 1059, 1059, 1088, 1089, 1232, 1233, 1265, 1268, 1354, 1356, 1357, 1358, 1386, 1386, 1440, 1441, 1495, 1512, 1516, 1520, 1527, 1530, 1533, 1533, 1617, 1620, 1621, 1627, 1638, 1640, 1648, 1653, 3039, 3040, 3051, 3052, 3090, 3091, 3109, 3112, 3125, 3127, 3128, 3139, 3160, 3161, 3162, 3167, 3201, 3201, 3207, 3211], "highest_longitudinal_frequency_at_gamma_cm-1": 3233, "frequencies_at_zone_boundary_cm-1": {"q = (1/2, 0, 0)": [29, 29, 54, 58, 58, 59, 66, 70, 79, 80, 85, 86, 91, 94, 96, 103, 104, 106, 109, 118, 130, 132, 136, 137, 137, 144, 144, 152, 157, 169, 172, 177, 179, 182, 193, 201, 202, 205, 210, 232, 232, 241, 249, 270, 307, 317, 383, 385, 392, 394, 462, 471, 802, 804, 916, 916, 943, 944, 1021, 1024, 1038, 1039, 1059, 1060, 1090, 1093, 1231, 1231, 1265, 1269, 1354, 1356, 1357, 1357, 1386, 1386, 1441, 1441, 1495, 1512, 1516, 1520, 1528, 1530, 1532, 1533, 1618, 1619, 1625, 1625, 1638, 1639, 1650, 1650, 3039, 3040, 3051, 3052, 3090, 3091, 3109, 3112, 3127, 3127, 3128, 3138, 3157, 3164, 3169, 3178, 3200, 3202, 3207, 3211], "q = (0, 0, 1/2)": [38, 38, 46, 46, 65, 65, 65, 65, 84, 84, 85, 85, 97, 97, 102, 102, 105, 105, 108, 108, 112, 112, 130, 130, 144, 144, 155, 155, 171, 171, 179, 179, 188, 188, 200, 200, 214, 214, 218, 218, 224, 224, 265, 265, 318, 318, 385, 385, 393, 393, 467, 467, 804, 804, 918, 918, 943, 943, 1022, 1022, 1038, 1038, 1059, 1059, 1090, 1090, 1234, 1234, 1266, 1266, 1357, 1357, 1358, 1358, 1386, 1386, 1441, 1441, 1504, 1504, 1518, 1518, 1528, 1528, 1533, 1533, 1618, 1618, 1623, 1623, 1643, 1643, 1647, 1647, 3040, 3040, 3051, 3051, 3090, 3090, 3111, 3111, 3127, 3127, 3132, 3132, 3161, 3161, 3164, 3164, 3207, 3207, 3221, 3221], "q = (1/2, 0, 1/2)": [38, 38, 55, 55, 58, 58, 67, 67, 76, 76, 89, 89, 93, 93, 102, 102, 109, 109, 115, 115, 119, 119, 128, 128, 144, 144, 153, 153, 162, 162, 174, 174, 190, 190, 200, 200, 207, 207, 216, 216, 238, 238, 265, 265, 315, 315, 385, 385, 393, 393, 465, 465, 804, 804, 916, 916, 944, 944, 1022, 1022, 1038, 1038, 1060, 1060, 1092, 1092, 1232, 1232, 1266, 1266, 1357, 1357, 1358, 1358, 1386, 1386, 1442, 1442, 1504, 1504, 1519, 1519, 1528, 1528, 1532, 1532, 1620, 1620, 1622, 1622, 1644, 1644, 1646, 1646, 3040, 3040, 3051, 3051, 3090, 3090, 3111, 3111, 3126, 3126, 3132, 3132, 3157, 3157, 3172, 3172, 3211, 3211, 3212, 3212], "q = (0, 1/2, 0)": [40, 40, 42, 42, 68, 68, 69, 69, 84, 84, 89, 89, 96, 96, 98, 98, 104, 104, 108, 108, 116, 116, 131, 131, 138, 138, 151, 151, 171, 171, 178, 178, 189, 189, 200, 200, 212, 212, 217, 217, 221, 221, 267, 267, 320, 320, 386, 386, 393, 393, 467, 467, 803, 803, 918, 918, 944, 944, 1022, 1022, 1039, 1039, 1059, 1059, 1090, 1090, 1234, 1234, 1266, 1266, 1356, 1356, 1358, 1358, 1386, 1386, 1442, 1442, 1502, 1502, 1519, 1519, 1528, 1528, 1532, 1532, 1619, 1619, 1623, 1623, 1639, 1639, 1650, 1650, 3039, 3039, 3051, 3051, 3090, 3090, 3110, 3110, 3129, 3129, 3143, 3143, 3164, 3164, 3172, 3172, 3203, 3203, 3208, 3208], "q = (1/2, 1/2, 0)": [42, 42, 46, 46, 61, 61, 73, 73, 81, 81, 88, 88, 97, 97, 98, 98, 107, 107, 116, 116, 119, 119, 133, 133, 140, 140, 147, 147, 161, 161, 172, 172, 186, 186, 202, 202, 207, 207, 217, 217, 237, 237, 267, 267, 315, 315, 386, 386, 393, 393, 465, 465, 803, 803, 916, 916, 944, 944, 1022, 1022, 1038, 1038, 1060, 1060, 1092, 1092, 1232, 1232, 1266, 1266, 1356, 1356, 1358, 1358, 1386, 1386, 1443, 1443, 1502, 1502, 1520, 1520, 1529, 1529, 1531, 1531, 1620, 1620, 1623, 1623, 1639, 1639, 1649, 1649, 3039, 3039, 3051, 3051, 3090, 3090, 3110, 3110, 3129, 3129, 3140, 3140, 3162, 3162, 3174, 3174, 3203, 3203, 3207, 3207], "q = (1/2, 1/2, 1/2)": [43, 43, 50, 50, 62, 62, 66, 66, 72, 72, 80, 80, 92, 92, 97, 97, 104, 104, 109, 109, 125, 125, 135, 135, 147, 147, 157, 157, 159, 159, 169, 169, 191, 191, 205, 205, 208, 208, 233, 233, 238, 238, 254, 254, 317, 317, 386, 386, 393, 393, 465, 465, 803, 803, 917, 917, 944, 944, 1021, 1021, 1038, 1038, 1060, 1060, 1093, 1093, 1233, 1233, 1264, 1264, 1358, 1358, 1358, 1358, 1386, 1386, 1444, 1444, 1505, 1505, 1518, 1518, 1529, 1529, 1530, 1530, 1619, 1619, 1621, 1621, 1644, 1644, 1645, 1645, 3040, 3040, 3051, 3051, 3090, 3090, 3110, 3110, 3130, 3130, 3136, 3136, 3158, 3158, 3172, 3172, 3210, 3210, 3211, 3211], "q = (0, 1/2, 1/2)": [44, 44, 55, 55, 55, 55, 71, 71, 74, 74, 82, 82, 90, 90, 96, 96, 104, 104, 112, 112, 115, 115, 120, 120, 156, 156, 162, 162, 164, 164, 174, 174, 183, 183, 205, 205, 219, 219, 224, 224, 235, 235, 253, 253, 320, 320, 387, 387, 393, 393, 467, 467, 803, 803, 918, 918, 944, 944, 1021, 1021, 1038, 1038, 1059, 1059, 1091, 1091, 1234, 1234, 1264, 1264, 1358, 1358, 1358, 1358, 1386, 1386, 1443, 1443, 1505, 1505, 1518, 1518, 1528, 1528, 1531, 1531, 1618, 1618, 1622, 1622, 1643, 1643, 1647, 1647, 3040, 3040, 3051, 3051, 3090, 3090, 3110, 3110, 3131, 3131, 3137, 3137, 3163, 3163, 3165, 3165, 3209, 3209, 3215, 3215]}, "dispersion_cm-1": {"(ζ, 0, 0)": {"ζ = 0": [0, 0, 0, 57, 60, 64, 69, 73, 74, 76, 77, 77, 88, 98, 101, 106, 114, "…", 3174, 3201, 3201, 3207, 3211], "ζ = 1/4*": [19, 19, 37, 59, 61, 65, 65, 67, 75, 79, 83, 83, 87, 98, 99, "…", 3176, 3200, 3202, 3207, 3211], "ζ = 1/2": [29, 29, 54, 58, 58, 59, 66, 70, 79, 80, 85, 86, 91, 94, 95, 103, "…", 3178, 3200, 3202, 3207, 3211]}, "(0, ζ, 0)": {"ζ = 0": [0, 0, 0, 58, 60, 64, 70, 74, 74, 76, 77, 77, 88, 98, 101, 108, 109, "…", 3187, 3201, 3201, 3208, 3211], "ζ = 1/4*": [23, 25, 44, 54, 58, 64, 70, 72, 75, 76, 82, 85, 87, 95, 101, "…", 3182, 3201, 3202, 3207, 3210], "ζ = 1/2": [40, 40, 43, 43, 68, 68, 69, 69, 84, 84, 89, 89, 96, 96, 98, 98, 105, 105, 108, 108, 116, 116, 131, 131, 138, 138, 151, 151, 171, 171, "…", 3143, 3143, 3164, 3164, 3172, 3172, 3203, 3203, 3208, 3208]}, "(0, 0, ζ)": {"ζ = 0": [0, 0, 0, 57, 61, 64, 69, 73, 75, 76, 77, 77, 88, 98, 102, 106, 109, "…", 3167, 3201, 3207, 3211, 3232], "ζ = 1/4*": [24, 24, 46, 50, 56, 65, 67, 68, 71, 81, 83, 84, 94, 100, 101, "…", 3166, 3203, 3208, 3214, 3229], "ζ = 1/2": [38, 38, 46, 46, 65, 65, 65, 65, 84, 84, 85, 85, 97, 97, 101, 101, 105, 105, 108, 108, 112, 112, 130, 130, 144, 144, 155, 155, 171, 171, "…", 3132, 3132, 3161, 3161, 3164, 3164, 3207, 3207, 3221, 3221]}}, "density_of_states": {"bin_width_cm-1": 200, "percent_of_modes": [31, 13, 2, 0, 5, 7, 9, 9, 7, 0, 0, 0, 0, 0, 0, 14, 4]}, "mean_frequency_cm-1": 1112, "mean_frequency_by_element_cm-1": {"N": 705, "H": 1742, "Cd": 104, "C": 811, "Cl": 144}, "debye_temperature_of_the_mean_frequency_K": 2133, "widest_gap_cm-1": 1386, "branch_groups": [{"branches": 44, "range_cm-1": [0, 271], "kinetic_energy_percent": {"Cl": 54, "Cd": 14, "N": 13, "C": 10}}, {"branches": 2, "range_cm-1": [307, 333], "kinetic_energy_percent": {"N": 40, "H": 35, "C": 20}}, {"branches": 4, "range_cm-1": [383, 394], "kinetic_energy_percent": {"H": 97}}, {"branches": 2, "range_cm-1": [462, 471], "kinetic_energy_percent": {"N": 58, "H": 25, "C": 16}}, {"branches": 2, "range_cm-1": [802, 805], "kinetic_energy_percent": {"H": 93}}, {"branches": 2, "range_cm-1": [916, 918], "kinetic_energy_percent": {"C": 47, "H": 41, "N": 11}}, {"branches": 2, "range_cm-1": [942, 944], "kinetic_energy_percent": {"H": 88, "C": 11}}, {"branches": 2, "range_cm-1": [1021, 1024], "kinetic_energy_percent": {"C": 46, "N": 39, "H": 15}}, {"branches": 2, "range_cm-1": [1038, 1040], "kinetic_energy_percent": {"H": 94}}, {"branches": 2, "range_cm-1": [1059, 1060], "kinetic_energy_percent": {"C": 51, "H": 26, "N": 23}}, {"branches": 2, "range_cm-1": [1088, 1094], "kinetic_energy_percent": {"H": 85, "N": 11}}, {"branches": 2, "range_cm-1": [1231, 1234], "kinetic_energy_percent": {"H": 57, "C": 30, "N": 13}}, {"branches": 2, "range_cm-1": [1264, 1269], "kinetic_energy_percent": {"H": 61, "C": 31}}, {"branches": 4, "range_cm-1": [1354, 1358], "kinetic_energy_percent": {"H": 87}}, {"branches": 2, "range_cm-1": [1386, 1386], "kinetic_energy_percent": {"H": 75, "C": 19}}, {"branches": 2, "range_cm-1": [1440, 1444], "kinetic_energy_percent": {"H": 66, "C": 31}}, {"branches": 4, "range_cm-1": [1495, 1520], "kinetic_energy_percent": {"H": 93}}, {"branches": 4, "range_cm-1": [1527, 1536], "kinetic_energy_percent": {"H": 87, "N": 12}}, {"branches": 4, "range_cm-1": [1617, 1628], "kinetic_energy_percent": {"H": 98}}, {"branches": 4, "range_cm-1": [1638, 1653], "kinetic_energy_percent": {"H": 97}}, {"branches": 2, "range_cm-1": [3039, 3040], "kinetic_energy_percent": {"H": 95}}, {"branches": 2, "range_cm-1": [3051, 3052], "kinetic_energy_percent": {"H": 95}}, {"branches": 2, "range_cm-1": [3090, 3091], "kinetic_energy_percent": {"H": 90}}, {"branches": 2, "range_cm-1": [3109, 3112], "kinetic_energy_percent": {"H": 90}}, {"branches": 4, "range_cm-1": [3125, 3143], "kinetic_energy_percent": {"H": 94}}, {"branches": 4, "range_cm-1": [3157, 3187], "kinetic_energy_percent": {"H": 93}}, {"branches": 4, "range_cm-1": [3200, 3233], "kinetic_energy_percent": {"H": 92}}], "zero_point_energy_meV_per_atom": 206.8, "vibrational_free_energy_meV_per_atom": {"50 K": 206, "100 K": 204, "200 K": 195, "298 K": 180, "600 K": 114, "1000 K": -11}, "vibrational_entropy_J_per_K_mol_atoms": {"50 K": 2.2, "100 K": 6.0, "200 K": 12.0, "298 K": 16.2, "600 K": 25.6, "1000 K": 34.5}, "isochoric_heat_capacity_J_per_K_mol_atoms": {"50 K": 3.8, "100 K": 7.2, "200 K": 9.9, "298 K": 11.4, "600 K": 15.6, "1000 K": 19.2}, "isochoric_specific_heat_at_298_K_J_per_g_K": 0.687, "mean_on_site_force_constant_N_per_m": {"N": 960, "H": 242, "Cd": 96, "C": 844, "Cl": 53}, "rms_displacement_along_one_axis_at_298_K_Å": {"N": 0.172, "H": 0.242, "Cd": 0.132, "C": 0.169, "Cl": 0.166}, "rms_displacement_along_one_axis_at_0_K_Å": {"N": 0.076, "H": 0.147, "Cd": 0.045, "C": 0.077, "Cl": 0.067}, "rms_displacement_by_axis_at_298_K_Å": {"N": {"a": 0.15, "b": 0.179, "c": 0.186}, "H": {"a": 0.208, "b": 0.254, "c": 0.261}, "Cd": {"a": 0.134, "b": 0.133, "c": 0.13}, "C": {"a": 0.154, "b": 0.171, "c": 0.18}, "Cl": {"a": 0.161, "b": 0.167, "c": 0.168}}}, "ground_state": {"method": "r²SCAN+rVV10", "program": "dft", "energy_above_hull_meV_per_atom": 59, "magnetic_order": "none"}, "notes_on_the_results": {"notes": ["The zone's boundary is listed only where a wave doubles the cell. The softest mode there has 49% of its kinetic energy on Cd and 42% on Cl, and moves the atoms mostly along b."]}, "run_times": {"this_property": ["r²SCAN+rVV10 single point, 267 runs: from 9 s (38 atoms, 32 k-points) to 31 s (76 atoms, 16 k-points) on 16 vCPUs, summing to 87 min.", "r²SCAN DFPT permittivity and Born charges with their ground state (38 atoms, 24 k-points, further k-points of its own for the field's response): 20 s on 16 vCPUs (AMD EPYC).", "phonopy, phonon spectrum and thermal properties from given force constants (38 atoms): 12 s on 4 vCPUs (AMD EPYC).", "phonopy, phonon density of states from given force constants (38 atoms): 5 s on 4 vCPUs (AMD EPYC).", "phonopy, phonon dispersion from given force constants (38 atoms): 2 s on 4 vCPUs (AMD EPYC).", "Together these used 23 vCPU-hours."]}}